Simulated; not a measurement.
{"material": "Cmcm SrSn(001) on Pm-3m NbO(110)", "family": "joints between two conductors", "design": {"substrate": "NbO", "film": "SrSn", "fit": 1}, "method": "One abrupt interface between two stoichiometric slabs in vacuum, at 0 K, with the film strained to the substrate. Indices are on the axes of each space group's standard setting. Each crystal was relaxed beforehand in r²SCAN+rVV10 in VASP. The learned potential PET-MAD ranked its faces and endings, and with D3 chose the arrangement, and but for magnetic metals and some other magnets set the film's thinning and inner displacements and each slab's far face, which DFT holds as they are. r²SCAN+rVV10 in our DFT code (PAW, 480 eV, dipole correction) relaxed up to 6 Å on each side of the interface, and the same atoms of each slab alone, for up to three pairs of endings. The values are those of the pair with the highest work of separation less the cost of its two cuts, which is the potential's less what the bare slabs gain in DFT.", "check_against_measurements": {"summary": "The works were compared with published values for 30 pairs. The 6 pairs of solid elements, whose values rest on estimated surface energies, were 0.27 J/m² off (root mean square), but the 24 of a metal on a carbide, nitride or boride, mostly measured as liquid drops and then raised by 28% (the median by which the solid metals' calculated surface energies exceed their liquids' measured surface tensions), were 1.3 J/m² too high on average, and their differences hardly beat predicting none (1.15 against 1.26 J/m²). The work functions of 41 faces, nearly all of elements, were 0.31 eV off, and 0.11 eV too low on average. Works between other compounds, and the distance, are unchecked. About a fifth of the library was added after this comparison: most of its magnets, ordered alloys and semimetals, every crystal of over 24 atoms, and those with Pr, Nd or a noble gas.", "properties": {"work of separation": {"bar": "missed, with an error in a change of 1.18 J/m², against a bar of 0.45 and 1.44 for predicting no change", "least_change_taken_as_resolved": "1.45 J/m²"}, "contact potential": {"bar": "missed, with an error in a change of 0.41 eV, against a bar of 0.30 and 0.82 for predicting no change", "least_change_taken_as_resolved": "0.45 eV"}}}, "warnings": ["Nothing tests how far the two crystals would react in time, or whether this interface could be grown. Other faces, endings or oxygen contents can give very different values."], "caution": "Some of these results are doubtful; see the notes after them.", "substrate": {"formula": "NbO", "space_group": "Pm-3m", "lattice_lengths_A": [4.208, 4.208, 4.208], "face": "(110)", "cells_in_the_ending": 1, "outer_planes_before_relaxing": "NbO, NbO at 1.5 Å, Nb₂O₂ at 3.0 Å (the cut goes through a plane of Nb₂O₂, and leaves it partly filled, with NbO)", "on_the_relaxed_bare_face": "each element's outermost atom lies at a depth of 0.0 Å for O and 0.4 Å for Nb", "bare_work_function_eV": 2.54}, "film": {"formula": "SrSn", "space_group": "Cmcm", "lattice_lengths_A": [5.071, 12.067, 4.5], "face": "(001)", "cells_in_the_ending": 1, "outer_planes_before_relaxing": "SrSn, SrSn at 2.2 Å", "on_the_relaxed_bare_face": "each element's outermost atom lies at a depth of 0.0 Å for Sr and 0.1 Å for Sn", "note": "The lattice lengths are the unstrained crystal's, and the bare levels the strained film's.", "bare_work_function_eV": 3.43}, "fit": "5 cells of SrSn(001) on 6 of NbO(110), with [010] along [1-10], in 150.3 Å² and 204 atoms; the film is strained by −0.4% and −1.4% in the plane and +0.7% along its normal", "values": {"work_of_separation_J_per_m2": 1.32, "shortest_distance_across_A": 2.45, "contact_potential_eV": 0.89}, "standard_errors": {}, "definitions": {"work_of_separation_J_per_m2": "The energy to part the interface into two relaxed slabs, with the film still strained.", "shortest_distance_across_A": "The shortest distance between an atom of the substrate and one of the film.", "contact_potential_eV": "The film's work function less the substrate's, on the bare faces that join."}, "search": ["the learned potential PET-MAD, with D3's dispersion, relaxed 32 placings, and has a work of separation of 1.31 J/m² for this one", "NbO ends, before relaxing and in one cell of its face, in NbO, NbO at 1.5 Å, Nb₂O₂ at 3.0 Å (the cut goes through a plane of Nb₂O₂, and leaves it partly filled, with NbO)", "SrSn ends, before relaxing and in one cell of its face, in SrSn, SrSn at 2.2 Å"], "other_endings": [], "bonding": "shortest distance across 2.45 Å (Sr–O, the film's atom first); contacts within 1.17 times their covalent radii and 0.7 Å of both atoms' shortest: Sr–O 6.0 per nm² at 2.45–2.97 Å, Sn–Nb 9.3 per nm² at 2.77–3.36 Å, Sr–Nb 2.7 per nm² at 2.94–2.98 Å", "structure": {"cell_A": [[0.0, 11.903, 0.0], [-12.625, -5.952, 0.0], [0.0, 0.0, 38.4]], "symbols": "Nb O Nb O Nb Nb O O Nb O Nb Nb O O Nb O Nb Nb O O Nb O Nb O Nb O Nb O Nb Nb O O Nb O Nb Nb O O Nb O Nb Nb O O Nb O Nb O Nb O Nb O Nb Nb O O Nb O Nb Nb O O Nb O Nb Nb O O Nb O Nb O Nb O Nb O Nb Nb O O Nb O Nb Nb O O Nb O Nb Nb O O Nb O Nb O Nb O Nb O Nb Nb O O Nb O Nb Nb O O Nb O Nb Nb O O Nb O Nb O Nb O Nb O Nb Nb O O Nb O Nb Nb O O Nb O Nb Nb O O Nb O Nb O Sr Sn Sr Sn Sr Sn Sr Sn Sr Sn Sr Sn Sr Sn Sr Sn Sr Sn Sr Sn Sr Sn Sr Sn Sr Sn Sr Sn Sr Sn Sr Sn Sr Sn Sr Sn Sr Sn Sr Sn Sr Sn Sr Sn Sr Sn Sr Sn Sr Sn Sr Sn Sr Sn Sr Sn Sr Sn Sr Sn", "substrate_atoms": 144, "positions_from_the_learned_potential_A": [[-6.32, 1.37, 7.26], [-8.43, 1.12, 6.83], [-8.42, 0.1, 8.58], [-6.32, 2.93, 8.42], [-6.32, 4.39, 9.86], [-6.32, 1.42, 9.9], [-8.42, 1.4, 10.08], [-8.42, 4.31, 9.73], [-8.41, 3.01, 11.43], [-6.32, -0.04, 11.41], [-6.31, 1.49, 12.91], [-6.31, 4.46, 12.91], [-8.42, 4.46, 12.91], [-8.42, 1.49, 12.91], [-8.48, 0.03, 14.4], [-6.3, 2.99, 14.39], [-6.26, 4.43, 15.93], [-6.3, 1.47, 15.88], [-8.41, 1.44, 15.95], [-8.38, 4.41, 15.77], [-8.28, 3.02, 17.33], [-6.34, -0.06, 17.15], [-6.19, 4.23, 18.61], [-8.27, 4.52, 18.84], [-6.32, 7.32, 7.26], [-8.43, 7.07, 6.83], [-8.42, 6.05, 8.58], [-6.32, 8.88, 8.42], [-6.32, -1.56, 9.86], [-6.32, 7.37, 9.9], [-8.42, 7.35, 10.08], [-8.42, -1.64, 9.73], [-8.41, -2.94, 11.43], [-6.32, 5.91, 11.41], [-6.31, 7.44, 12.91], [-6.31, -1.49, 12.91], [-8.42, -1.49, 12.91], [-8.42, 7.44, 12.91], [-8.45, 5.99, 14.41], [-6.32, 8.86, 14.38], [-6.31, -1.59, 15.87], [-6.3, 7.43, 16.03], [-8.41, 7.4, 15.99], [-8.44, -1.55, 15.73], [-8.4, -2.84, 17.32], [-6.24, 5.94, 17.44], [-6.48, -1.45, 18.66], [-8.57, -1.18, 18.47], [-2.11, 1.37, 7.26], [-4.22, 1.12, 6.83], [-4.21, 0.1, 8.58], [-2.12, 2.93, 8.42], [-2.11, 4.39, 9.86], [-2.11, 1.42, 9.9], [-4.21, 1.4, 10.08], [-4.22, 4.31, 9.73], [-4.2, 3.01, 11.43], [-2.11, -0.04, 11.41], [-2.1, 1.49, 12.91], [-2.1, 4.46, 12.91], [-4.21, 4.46, 12.91], [-4.21, 1.49, 12.91], [-4.21, 0.02, 14.38], [-2.12, 2.99, 14.39], [-2.14, 4.42, 15.95], [-2.12, 1.47, 15.87], [-4.21, 1.42, 15.95], [-4.2, 4.37, 15.85], [-4.18, 2.9, 17.46], [-2.08, -0.06, 17.13], [-2.15, 4.22, 18.63], [-4.18, 4.37, 19.02], [-2.11, 7.32, 7.26], [-4.22, 7.07, 6.83], [-4.21, 6.05, 8.58], [-2.12, 8.88, 8.42], [-2.11, 10.34, 9.86], [-2.11, 7.37, 9.9], [-4.21, 7.35, 10.08], [-4.22, -1.64, 9.73], [-4.2, 8.96, 11.43], [-2.11, 5.91, 11.41], [-2.1, 7.44, 12.91], [-2.1, 10.42, 12.91], [-4.21, -1.49, 12.91], [-4.21, 7.44, 12.91], [-4.21, 5.98, 14.42], [-2.11, 8.85, 14.38], [-2.1, 10.3, 15.87], [-2.11, 7.44, 16.04], [-4.21, 7.39, 16.03], [-4.21, -1.55, 15.75], [-4.21, 9.08, 17.38], [-2.14, 5.93, 17.45], [-1.98, 10.45, 18.65], [-4.21, -1.18, 18.55], [-10.53, -4.58, 7.26], [-0.01, 1.12, 6.83], [-0.0, 0.1, 8.58], [-10.53, -3.02, 8.42], [-10.53, -1.56, 9.86], [-10.52, -4.54, 9.9], [-0.0, 1.4, 10.08], [-0.01, 4.31, 9.73], [-12.62, -2.94, 11.43], [-10.53, 5.91, 11.41], [-10.52, -4.46, 12.91], [-10.52, -1.49, 12.91], [0.0, 4.46, 12.91], [0.0, 1.49, 12.91], [-12.55, 5.98, 14.39], [-10.54, -3.0, 14.39], [-10.56, -1.44, 15.8], [-10.51, -4.56, 15.94], [-0.01, 1.43, 15.95], [-0.03, 4.41, 15.78], [-0.14, 2.98, 17.32], [-10.37, 5.93, 17.35], [-10.74, -1.78, 18.5], [-0.09, 4.44, 18.89], [-10.53, 1.37, 7.26], [-0.01, 7.07, 6.83], [-0.0, 6.05, 8.58], [-10.53, 2.93, 8.42], [-10.53, 4.39, 9.86], [-10.52, 1.42, 9.9], [-0.0, 7.35, 10.08], [-0.01, 10.27, 9.73], [-12.62, 3.01, 11.43], [-10.53, -0.04, 11.41], [-10.52, 1.49, 12.91], [-10.52, 4.46, 12.91], [0.0, 10.42, 12.91], [0.0, 7.44, 12.91], [-12.57, 0.04, 14.41], [-10.51, 2.95, 14.4], [-10.48, 4.5, 15.8], [-10.53, 1.4, 15.95], [-0.01, 7.4, 15.99], [-12.6, 4.39, 15.74], [-12.62, 3.11, 17.34], [-10.68, -0.03, 17.36], [-10.26, 4.24, 18.52], [-12.49, 4.79, 18.45], [-1.76, 9.55, 31.57], [-1.76, 1.18, 31.54], [-4.28, 0.37, 29.24], [-4.28, 8.84, 29.22], [-1.76, 9.6, 26.9], [-1.76, 1.09, 26.9], [-4.28, 0.48, 24.65], [-4.28, 8.82, 24.63], [-1.77, 9.6, 22.56], [-1.69, 1.09, 22.42], [-4.25, -0.04, 20.71], [-4.32, 8.77, 20.32], [-11.86, -2.35, 31.57], [-11.86, 1.18, 31.54], [-1.76, 6.32, 29.24], [-1.76, 2.89, 29.22], [-11.86, -2.3, 26.9], [-11.86, 1.09, 26.9], [-1.76, 6.3, 24.62], [-1.77, 2.98, 24.62], [-12.17, -2.24, 21.88], [-11.88, 1.01, 22.41], [-1.77, 6.99, 19.69], [-1.96, 1.55, 19.36], [-9.33, 3.6, 31.57], [-9.33, 7.13, 31.54], [-11.86, -5.59, 29.24], [-11.86, 2.89, 29.22], [-9.33, 3.65, 26.9], [-9.33, 7.04, 26.9], [-11.84, -5.54, 24.59], [-11.82, 2.91, 24.62], [-9.19, 3.64, 22.14], [-9.31, 6.95, 22.44], [-11.64, -5.37, 19.91], [-12.06, 3.04, 20.38], [-6.81, -2.35, 31.57], [-6.81, 1.18, 31.54], [-9.33, 0.37, 29.24], [-9.34, -3.06, 29.22], [-6.81, -2.3, 26.9], [-6.81, 1.09, 26.9], [-9.35, 0.38, 24.57], [-9.38, -3.04, 24.62], [-6.77, -2.28, 22.57], [-6.85, 1.13, 22.41], [-9.59, 0.69, 19.7], [-9.11, -2.9, 20.45], [-4.28, 3.6, 31.57], [-4.28, 7.13, 31.54], [-6.81, 6.32, 29.24], [-6.81, 2.89, 29.22], [-4.28, 3.65, 26.9], [-4.28, 7.04, 26.9], [-6.8, 6.3, 24.64], [-6.8, 2.98, 24.64], [-4.23, 3.57, 21.56], [-4.31, 6.81, 22.42], [-6.91, 6.89, 19.7], [-6.55, 1.58, 19.41]], "relaxed_positions_A": [[-6.32, 1.37, 7.26], [-8.43, 1.12, 6.83], [-8.42, 0.1, 8.58], [-6.32, 2.93, 8.42], [-6.32, 4.39, 9.86], [-6.32, 1.42, 9.9], [-8.42, 1.4, 10.08], [-8.42, 4.31, 9.73], [-8.41, 3.01, 11.43], [-6.32, -0.04, 11.41], [-6.31, 1.49, 12.91], [-6.31, 4.46, 12.91], [-8.42, 4.46, 12.91], [-8.42, 1.49, 12.91], [-8.44, 0.02, 14.38], [-6.3, 2.98, 14.37], [-6.27, 4.42, 15.92], [-6.3, 1.43, 15.83], [-8.41, 1.42, 15.96], [-8.39, 4.4, 15.79], [-8.31, 3.01, 17.32], [-6.33, -0.04, 17.19], [-6.23, 4.21, 18.62], [-8.31, 4.5, 18.82], [-6.32, 7.32, 7.26], [-8.43, 7.07, 6.83], [-8.42, 6.05, 8.58], [-6.32, 8.88, 8.42], [-6.32, -1.56, 9.86], [-6.32, 7.37, 9.9], [-8.42, 7.35, 10.08], [-8.42, -1.64, 9.73], [-8.41, -2.94, 11.43], [-6.32, 5.91, 11.41], [-6.31, 7.44, 12.91], [-6.31, -1.49, 12.91], [-8.42, -1.49, 12.91], [-8.42, 7.44, 12.91], [-8.4, 5.99, 14.4], [-6.31, 8.88, 14.37], [-6.31, -1.57, 15.87], [-6.31, 7.37, 15.93], [-8.42, 7.4, 15.98], [-8.43, -1.54, 15.76], [-8.42, -2.84, 17.32], [-6.3, 5.93, 17.38], [-6.42, -1.41, 18.66], [-8.53, -1.22, 18.53], [-2.11, 1.37, 7.26], [-4.22, 1.12, 6.83], [-4.21, 0.1, 8.58], [-2.12, 2.93, 8.42], [-2.11, 4.39, 9.86], [-2.11, 1.42, 9.9], [-4.21, 1.4, 10.08], [-4.22, 4.31, 9.73], [-4.2, 3.01, 11.43], [-2.11, -0.04, 11.41], [-2.1, 1.49, 12.91], [-2.1, 4.46, 12.91], [-4.21, 4.46, 12.91], [-4.21, 1.49, 12.91], [-4.21, 0.01, 14.37], [-2.12, 2.98, 14.37], [-2.14, 4.43, 15.92], [-2.12, 1.41, 15.82], [-4.21, 1.4, 15.95], [-4.2, 4.35, 15.84], [-4.18, 2.92, 17.41], [-2.09, -0.05, 17.18], [-2.15, 4.24, 18.65], [-4.2, 4.34, 18.95], [-2.11, 7.32, 7.26], [-4.22, 7.07, 6.83], [-4.21, 6.05, 8.58], [-2.12, 8.88, 8.42], [-2.11, 10.34, 9.86], [-2.11, 7.37, 9.9], [-4.21, 7.35, 10.08], [-4.22, -1.64, 9.73], [-4.2, 8.96, 11.43], [-2.11, 5.91, 11.41], [-2.1, 7.44, 12.91], [-2.1, 10.42, 12.91], [-4.21, -1.49, 12.91], [-4.21, 7.44, 12.91], [-4.21, 5.97, 14.41], [-2.11, 8.88, 14.37], [-2.1, 10.33, 15.88], [-2.11, 7.38, 15.93], [-4.21, 7.4, 16.01], [-4.21, -1.54, 15.77], [-4.22, 9.08, 17.38], [-2.12, 5.93, 17.39], [-2.03, 10.49, 18.67], [-4.22, -1.19, 18.6], [-10.53, -4.58, 7.26], [-0.01, 1.12, 6.83], [-0.0, 0.1, 8.58], [-10.53, -3.02, 8.42], [-10.53, -1.56, 9.86], [-10.52, -4.54, 9.9], [-0.0, 1.4, 10.08], [-0.01, 4.31, 9.73], [-12.62, -2.94, 11.43], [-10.53, 5.91, 11.41], [-10.52, -4.46, 12.91], [-10.52, -1.49, 12.91], [0.0, 4.46, 12.91], [0.0, 1.49, 12.91], [-12.6, 5.98, 14.38], [-10.54, -3.01, 14.39], [-10.57, -1.52, 15.85], [-10.53, -4.55, 15.95], [-0.01, 1.41, 15.96], [-0.03, 4.39, 15.79], [-0.13, 2.99, 17.33], [-10.42, 5.91, 17.35], [-10.71, -1.77, 18.54], [-0.09, 4.45, 18.88], [-10.53, 1.37, 7.26], [-0.01, 7.07, 6.83], [-0.0, 6.05, 8.58], [-10.53, 2.93, 8.42], [-10.53, 4.39, 9.86], [-10.52, 1.42, 9.9], [-0.0, 7.35, 10.08], [-0.01, 10.27, 9.73], [-12.62, 3.01, 11.43], [-10.53, -0.04, 11.41], [-10.52, 1.49, 12.91], [-10.52, 4.46, 12.91], [0.0, 10.42, 12.91], [0.0, 7.44, 12.91], [-12.64, 0.03, 14.4], [-10.51, 2.94, 14.39], [-10.48, 4.43, 15.86], [-10.52, 1.4, 15.95], [-0.01, 7.4, 15.98], [-12.61, 4.41, 15.76], [-12.61, 3.11, 17.33], [-10.62, -0.05, 17.37], [-10.32, 4.26, 18.56], [-12.53, 4.75, 18.52], [-1.76, 9.44, 31.71], [-1.76, 1.07, 31.68], [-4.29, 0.26, 29.38], [-4.29, 8.73, 29.35], [-1.76, 9.5, 27.04], [-1.76, 0.98, 27.04], [-4.29, 0.38, 24.78], [-4.29, 8.67, 24.71], [-1.78, 9.51, 22.64], [-1.67, 0.98, 22.56], [-4.26, -0.08, 20.8], [-4.32, 8.73, 20.38], [-11.86, -2.46, 31.71], [-11.86, 1.07, 31.68], [-1.76, 6.21, 29.38], [-1.76, 2.78, 29.35], [-11.86, -2.41, 27.04], [-11.86, 0.98, 27.04], [-1.76, 6.22, 24.73], [-1.78, 2.87, 24.74], [-12.14, -2.34, 22.08], [-11.84, 0.95, 22.48], [-1.74, 6.96, 19.67], [-1.96, 1.63, 19.57], [-9.34, 3.49, 31.71], [-9.34, 7.02, 31.68], [-11.86, -5.69, 29.38], [-11.86, 2.78, 29.35], [-9.34, 3.55, 27.04], [-9.34, 6.93, 27.04], [-11.85, -5.65, 24.74], [-11.84, 2.79, 24.74], [-9.21, 3.54, 22.33], [-9.36, 6.88, 22.51], [-11.67, -5.39, 19.98], [-12.05, 3.04, 20.47], [-6.81, -2.46, 31.71], [-6.81, 1.07, 31.68], [-9.34, 0.26, 29.38], [-9.34, -3.17, 29.35], [-6.81, -2.41, 27.04], [-6.81, 0.98, 27.04], [-9.36, 0.28, 24.73], [-9.38, -3.16, 24.73], [-6.78, -2.39, 22.65], [-6.89, 1.0, 22.55], [-9.55, 0.64, 19.82], [-9.14, -2.95, 20.52], [-4.29, 3.49, 31.71], [-4.29, 7.02, 31.68], [-6.81, 6.21, 29.38], [-6.81, 2.78, 29.35], [-4.29, 3.55, 27.04], [-4.29, 6.93, 27.04], [-6.81, 6.21, 24.75], [-6.8, 2.87, 24.76], [-4.25, 3.47, 21.62], [-4.3, 6.72, 22.43], [-6.91, 6.87, 19.67], [-6.57, 1.64, 19.6]], "largest_force_eV_per_A": 0.071}, "notes_on_the_results": {"warnings": ["The joined cell has rearranged, moving an atom of Sn in SrSn by 1.4 Å, and another search could end elsewhere."]}, "run_times": ["structure search with the learned potential PET-MAD and D3 (204 atoms): 451 s on 16 vCPUs (AMD EPYC).", "r²SCAN+rVV10 relaxation of a slab in our DFT code, 3 runs (60 to 204 atoms): 81 to 1,350 s each on 16 vCPUs (Intel Xeon).", "r²SCAN+rVV10 single point of a slab in our DFT code (204 atoms): 480 s on 60 vCPUs (Intel Xeon).", "r²SCAN+rVV10 single point of a slab in our DFT code, 2 runs (60 to 144 atoms): 180 to 330 s each on 16 vCPUs (Intel Xeon)."]}